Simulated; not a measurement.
{"formula": "LiSbTe3O12", "space_group": "P2", "property": "Bader charges", "method": {"name": "r²SCAN, with Bader's analysis of the density", "program": "our DFT code", "known_error": "In our tests on over 100 crystals, our DFT code's and VASP's mean charges of an element differed by 0.01 e in the median, and by about 0.3 e at most, in perchlorates, where our DFT code's match a calculation with all the electrons."}, "notes": ["Sites are numbered by element in the order of the structure's list, and are given only where an element's atoms differ by 0.05 e or more.", "A Bader charge is not an oxidation state: in a salt it's usually smaller, and in an alloy it also counts how the atoms share the space.", "Our own script averages the atoms' charges, and gives any maximum of the density on a bond between two like atoms of a non-metal or metalloid to those atoms.", "The values leave out spin–orbit coupling.", "The remaining notes are on the crystal's structure and ground state.", "The gap in r²SCAN is typically 20 to 30% too narrow, by our tests."], "values": {"mean_charges_e": {"Li": 0.91, "Sb": 3.09, "Te": 3.43, "O": -1.19}, "charges_of_unlike_sites_e": {"O1": -1.17, "O2": -1.12, "O3": -1.26, "O4": -1.19, "O5": -1.25, "O6": -1.16}, "mean_basin_volumes_Å3": {"Li": 3.1, "Sb": 9.1, "Te": 8.7, "O": 14.3}}, "structure": {"cell": {"a": 4.819, "b": 8.416, "c": 5.175, "beta": 90.2}, "sites": [["Li", "1a", 0, -0.0061, 0], ["Sb", "1d", 0.5, 0.1011, 0.5], ["Te", "1a", 0, 0.5968, 0], ["Te", "1b", 0, 0.7824, 0.5], ["Te", "1c", 0.5, 0.2858, 0], ["O", "2e", 0.2068, 0.771, 0.8216], ["O", "2e", 0.2104, 0.6176, 0.3164], ["O", "2e", 0.239, 0.9404, 0.3571], ["O", "2e", 0.2535, 0.4471, 0.8611], ["O", "2e", 0.2815, 0.1213, 0.8232], ["O", "2e", 0.2879, 0.2686, 0.3062]], "relaxed_in": "r²SCAN", "starting_structure": "a calculated one from the Materials Project"}, "ground_state": {"method": "r²SCAN", "program": "our DFT code", "energy_above_hull_meV_per_atom": 17, "magnetic_order": "none"}, "run_times": {"this_property": ["Our DFT code, r²SCAN single point with Bader charges (17 atoms, 180 k-points): 17 s on 16 vCPUs (Intel Xeon)."]}}